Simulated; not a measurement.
{"material": "amorphous TiO₂ on monolayer MoS₂", "family": "amorphous insulators on monolayer channels", "design": {"channel": "MoS2", "host": "Ti", "guest": null, "share": 0.2, "nitrogen": 0}, "what": "one periodic stack of amorphous TiO₂ and monolayer MoS₂, with two interfaces", "formula": "Mo12Ti38H8O80S24", "method": "A stack is periodic, with one perfect trigonal prismatic sheet of 12 formula units between the two faces of a film of the insulator. The film was melted and quenched alone by the learned potential PET-MAD, with every mass set to 25 u, and four hydrogens on each face, which extra anions balance (two H₂O in an oxide). Restraints kept it within 21 Å, the anions apart, and each hydrogen on an anion near its face. That potential, with D3's dispersion, laid the sheet on the film and set the stack's height. Then r²SCAN+rVV10 relaxed its atoms for up to about eight steps at Γ, and r²SCAN at one other k-point lined up the sheet and the film's middle by the potentials at their atoms. The insulator's edges are medians over 6 cells of the glass alone, which PET-MAD quenched and r²SCAN relaxed. They are from PBE0 with 1/ε∞ of exact exchange, in one snapshot of PET-MAD's zero-point and 300 K vibrations. The sheet is cut from the 2H crystal, as r²SCAN+rVV10 relaxes that. Its edges are the free sheet's in HSE06, each moved as spin–orbit coupling moves r²SCAN's. The code is our DFT code, but for the crystal, the spin–orbit shifts and the glass's ε∞, which are VASP's.", "check_against_measurements": {"summary": "This method failed its check, against 20 barriers for holes by photoemission on MoS₂ and WS₂ of one or more layers. A change of insulator was 1.31 eV off (root mean square), where 0.5 was allowed and predicting no change gives 1.28. The values were 1.0 eV off, and the worst, one each of TiO₂ and ZnO, 2.5 eV. Three changes of channel on silica were 0.95 eV off, against 0.57. Six conduction edges by internal photoemission were from 0.4 eV too low to 1.4 eV too high. These figures are from before hydrogen was tethered to the anions in the melt. The channel's gap, which the barrier for electrons subtracts, is unchecked, as are the density, the permittivity and the bonds.", "properties": {}}, "caveats": ["The barriers rest on the dipoles of the film's faces, which the potential and the assumed amount of hydrogen set, and the standard errors leave that out. The potential feels no long-range field, and nothing keeps a film unpolarised. So a stack's barriers are for the film's middle, between faces whose own can differ by 2 eV. An insulator that is grown on a sheet may meet it quite differently, and its screening of the sheet's gap isn't included.", "A stack has a gap if r²SCAN gives it over 0.3 eV at its one k-point. The others are averaged in, and the mean is unsound if they are the majority.", "By our own rule, a cell is partly crystallised if its cations' strongest Bragg peak is over half a perfect crystal's. Glassy ones have 0.15 to 0.4 of it, and some lie between.", "The hybrid's gaps of these glasses can miss those of real films by about 2 eV either way. Silica's is 9.9 eV against a measured 8.9 (Afanas'ev and Stesmans, 2000).", "The quick quench leaves defects in some films, such as molecules of water, or silicon with under four anions."], "against_photoemission": "In this design's mean, the barrier for holes is within 0.1 eV of one group's measured value. In this design's estimate for four sheets, against channels of more than one layer, the barrier for holes is 2.46 eV above one group's measured value. Those two groups' measurements conflict by about 2.5 eV, once the calculated change with thickness is allowed for.", "this_stack": {"electron_barrier_ev": 0.053, "hole_barrier_ev": 2.521, "r2scan_gap_at_one_k_point_ev": 1.34}, "mean_of_all_stacks": {"electron_barrier_ev": 0.47, "hole_barrier_ev": 2.103, "percent_with_a_gap": 100.0}, "partly_crystallised": false, "strongest_bragg_peak_of_the_cations": 0.273, "closest_pair_across_without_hydrogen": {"atoms": "S–O", "angstrom": 2.87}, "hydrogens_on_no_anion": 0, "oxygens_with_two_or_more_hydrogens": 3, "quench_ps": 14.4, "structure_from_learned_potential": {"lattice_angstrom": [[11.0, 0.0, 0.0], [-5.5, 9.526, 0.0], [0.0, 0.0, 23.335]], "sites_fractional": [["Mo", 0.1458, 0.6513, 0.0613], ["S", 0.8122, 0.3178, 0.9947], ["S", 0.8126, 0.3188, 0.1281], ["Mo", 0.312, 0.9844, 0.0617], ["S", 0.9795, 0.6516, 0.995], ["S", 0.9792, 0.6511, 0.128], ["Mo", 0.1455, 0.1518, 0.0619], ["S", 0.8122, 0.8186, 0.9958], ["S", 0.8126, 0.8185, 0.1284], ["Mo", 0.3121, 0.4838, 0.0619], ["S", 0.9794, 0.1516, 0.995], ["S", 0.9792, 0.1524, 0.1285], ["Mo", 0.4775, 0.8171, 0.0622], ["S", 0.1465, 0.4848, 0.9949], ["S", 0.1454, 0.4852, 0.1282], ["Mo", 0.4774, 0.3167, 0.0623], ["S", 0.1454, 0.9851, 0.9952], ["S", 0.1456, 0.9852, 0.1284], ["Mo", 0.6453, 0.6505, 0.0621], ["S", 0.3121, 0.3175, 0.9954], ["S", 0.3113, 0.3175, 0.1288], ["Mo", 0.8133, 0.9856, 0.0619], ["S", 0.4793, 0.6515, 0.9956], ["S", 0.4789, 0.6508, 0.1287], ["Mo", 0.6455, 0.1519, 0.0618], ["S", 0.3124, 0.8179, 0.995], ["S", 0.3103, 0.8176, 0.1281], ["Mo", 0.8121, 0.4843, 0.0614], ["S", 0.4786, 0.1516, 0.9952], ["S", 0.4788, 0.1507, 0.1286], ["Mo", 0.9792, 0.8179, 0.0618], ["S", 0.6427, 0.4822, 0.996], ["S", 0.6456, 0.4839, 0.1285], ["Mo", 0.9791, 0.318, 0.0615], ["S", 0.6444, 0.9835, 0.9963], ["S", 0.6463, 0.9855, 0.1274], ["Ti", 0.2429, 0.3231, 0.6742], ["O", 0.2917, 0.4679, 0.7366], ["O", 0.0227, 0.4791, 0.5289], ["Ti", 0.3217, 0.694, 0.4884], ["Ti", 0.3265, 0.0425, 0.3255], ["O", 0.243, 0.2179, 0.6145], ["Ti", 0.0786, 0.3602, 0.4952], ["O", 0.208, 0.1242, 0.3069], ["Ti", 0.1206, 0.1347, 0.7924], ["Ti", 0.2408, 0.8891, 0.7754], ["O", 0.9549, 0.0677, 0.8279], ["Ti", 0.5772, 0.3645, 0.6691], ["O", 0.2749, 0.4152, 0.3381], ["O", 0.9007, 0.9233, 0.4959], ["O", 0.8123, 0.1727, 0.6901], ["O", 0.6921, 0.0121, 0.5364], ["Ti", 0.776, 0.9342, 0.81], ["O", 0.4043, 0.3766, 0.4352], ["Ti", 0.3833, 0.8931, 0.6247], ["O", 0.5038, 0.4604, 0.5447], ["O", 0.4425, 0.2534, 0.3466], ["O", 0.8085, 0.4419, 0.6395], ["O", 0.6502, 0.6395, 0.4619], ["O", 0.8323, 0.8517, 0.7513], ["Ti", 0.7588, 0.0563, 0.6206], ["O", 0.098, 0.3832, 0.6456], ["O", 0.8978, 0.5182, 0.837], ["Ti", 0.6162, 0.092, 0.7439], ["O", 0.4433, 0.5326, 0.8679], ["Ti", 0.9191, 0.3518, 0.6663], ["O", 0.757, 0.1316, 0.239], ["O", 0.2346, 0.2959, 0.8277], ["Ti", 0.452, 0.527, 0.4777], ["O", 0.6419, 0.9183, 0.3243], ["O", 0.3211, 0.7208, 0.673], ["O", 0.3628, 0.5292, 0.6309], ["Ti", 0.3726, 0.0109, 0.4767], ["O", 0.1821, 0.8587, 0.3396], ["O", 0.2639, 0.4894, 0.513], ["O", 0.9473, 0.455, 0.7345], ["O", 0.368, 0.6955, 0.3261], ["O", 0.5994, 0.7497, 0.6663], ["O", 0.7062, 0.2122, 0.8064], ["O", 0.838, 0.24, 0.5861], ["O", 0.9064, 0.7575, 0.6557], ["O", 0.6199, 0.4241, 0.8245], ["Ti", 0.5828, 0.2414, 0.3897], ["Ti", 0.6247, 0.0544, 0.2849], ["Ti", 0.2824, 0.0835, 0.5951], ["O", 0.6912, 0.7835, 0.8548], ["O", 0.7204, 0.039, 0.8736], ["O", 0.6348, 0.2778, 0.7197], ["Ti", 0.6963, 0.8544, 0.4998], ["Ti", 0.2289, 0.5473, 0.364], ["O", 0.9245, 0.6862, 0.5481], ["O", 0.4879, 0.8643, 0.2346], ["O", 0.1795, 0.6562, 0.4291], ["O", 0.8669, 0.982, 0.618], ["Ti", 0.9014, 0.5211, 0.5655], ["Ti", 0.6091, 0.5917, 0.8373], ["O", 0.2845, 0.9689, 0.6557], ["O", 0.5022, 0.7071, 0.5275], ["Ti", 0.9298, 0.3083, 0.3717], ["O", 0.4511, 0.0586, 0.2757], ["Ti", 0.2194, 0.5796, 0.6193], ["O", 0.0702, 0.1994, 0.5186], ["O", 0.7116, 0.2147, 0.3511], ["O", 0.1512, 0.1349, 0.4175], ["O", 0.5031, 0.2457, 0.6035], ["O", 0.6382, 0.6604, 0.3474], ["O", 0.5657, 0.9916, 0.6481], ["O", 0.9463, 0.1876, 0.3269], ["O", 0.9205, 0.7038, 0.4009], ["O", 0.569, 0.1831, 0.4748], ["O", 0.095, 0.7248, 0.7369], ["O", 0.1337, 0.4864, 0.8365], ["Ti", 0.9135, 0.8408, 0.5824], ["O", 0.3871, 0.6883, 0.7883], ["Ti", 0.7409, 0.3919, 0.7881], ["O", 0.1003, 0.3706, 0.4181], ["O", 0.43, 0.9933, 0.7611], ["O", 0.1828, 0.0074, 0.7933], ["Ti", 0.5512, 0.6263, 0.601], ["Ti", 0.0663, 0.5905, 0.8045], ["O", 0.6566, 0.9578, 0.7624], ["Ti", 0.2899, 0.4821, 0.8184], ["Ti", 0.0889, 0.0587, 0.4885], ["O", 0.6834, 0.4265, 0.4054], ["O", 0.0393, 0.4763, 0.338], ["Ti", 0.729, 0.6097, 0.4], ["Ti", 0.7308, 0.7076, 0.7068], ["O", 0.1877, 0.7669, 0.835], ["Ti", 0.7405, 0.2031, 0.5148], ["O", 0.1039, 0.972, 0.5637], ["O", 0.7815, 0.5652, 0.7339], ["O", 0.8594, 0.2532, 0.4579], ["O", 0.0509, 0.5899, 0.6314], ["Ti", 0.4298, 0.654, 0.7218], ["Ti", 0.2876, 0.2759, 0.3715], ["Ti", 0.1067, 0.7723, 0.4061], ["O", 0.7235, 0.7513, 0.5655], ["O", 0.1775, 0.9143, 0.46], ["O", 0.635, 0.5467, 0.6424], ["Ti", 0.5275, 0.3102, 0.5308], ["O", 0.65, 0.8678, 0.43], ["O", 0.3866, 0.9904, 0.5586], ["O", 0.3377, 0.1625, 0.5128], ["O", 0.3961, 0.6256, 0.424], ["O", 0.2851, 0.7246, 0.5661], ["O", 0.1149, 0.1869, 0.7191], ["O", 0.4159, 0.3314, 0.6971], ["O", 0.7835, 0.633, 0.8875], ["Ti", 0.9431, 0.6221, 0.6892], ["O", 0.5757, 0.6162, 0.7588], ["Ti", 0.5513, 0.7617, 0.3642], ["O", 0.7287, 0.38, 0.5312], ["O", 0.4185, 0.8738, 0.4707], ["O", 0.4174, 0.0476, 0.3952], ["H", 0.4234, 0.7973, 0.2637], ["H", 0.5406, 0.8213, 0.2212], ["H", 0.1071, 0.0673, 0.3075], ["H", 0.8973, 0.1646, 0.2894], ["H", 0.722, 0.1205, 0.8534], ["H", 0.8436, 0.7327, 0.8927], ["H", 0.6238, 0.9777, 0.8845], ["H", 0.8394, 0.5892, 0.8727]]}, "structure_after_r2scan": {"lattice_angstrom": [[11.0, 0.0, 0.0], [-5.5, 9.526, 0.0], [0.0, 0.0, 23.335]], "sites_fractional": [["Mo", 0.1212, 0.644, 0.063], ["S", 0.7877, 0.3115, 0.9951], ["S", 0.7875, 0.3115, 0.1293], ["Mo", 0.2876, 0.9772, 0.0628], ["S", 0.9557, 0.6442, 0.9962], ["S", 0.954, 0.6438, 0.1297], ["Mo", 0.1207, 0.1444, 0.0626], ["S", 0.7879, 0.8108, 0.996], ["S", 0.788, 0.8118, 0.1295], ["Mo", 0.2873, 0.4771, 0.0631], ["S", 0.9552, 0.1451, 0.9951], ["S", 0.9542, 0.1443, 0.1294], ["Mo", 0.4531, 0.8103, 0.063], ["S", 0.1216, 0.4776, 0.9958], ["S", 0.1202, 0.4767, 0.1298], ["Mo", 0.4531, 0.3101, 0.0633], ["S", 0.1211, 0.9775, 0.9958], ["S", 0.121, 0.9777, 0.1297], ["Mo", 0.6208, 0.6441, 0.0629], ["S", 0.2875, 0.311, 0.9959], ["S", 0.2865, 0.3101, 0.1301], ["Mo", 0.7889, 0.9784, 0.062], ["S", 0.4538, 0.6442, 0.9963], ["S", 0.4544, 0.6441, 0.13], ["Mo", 0.6209, 0.1456, 0.0623], ["S", 0.2873, 0.8105, 0.9958], ["S", 0.2869, 0.8106, 0.1299], ["Mo", 0.7872, 0.4774, 0.0625], ["S", 0.4533, 0.1444, 0.9957], ["S", 0.4544, 0.1438, 0.1299], ["Mo", 0.9546, 0.8108, 0.0628], ["S", 0.618, 0.4755, 0.9966], ["S", 0.6209, 0.4774, 0.1299], ["Mo", 0.954, 0.3107, 0.0625], ["S", 0.6188, 0.9764, 0.9964], ["S", 0.6229, 0.9794, 0.1277], ["Ti", 0.2565, 0.3315, 0.6728], ["O", 0.302, 0.4787, 0.7359], ["O", 0.0372, 0.4836, 0.5309], ["Ti", 0.3259, 0.6955, 0.4869], ["Ti", 0.3359, 0.0495, 0.3246], ["O", 0.2567, 0.2281, 0.6127], ["Ti", 0.0871, 0.361, 0.4951], ["O", 0.2173, 0.1308, 0.3053], ["Ti", 0.1259, 0.1361, 0.7892], ["Ti", 0.2418, 0.8854, 0.7778], ["O", 0.9592, 0.0757, 0.822], ["Ti", 0.5916, 0.3754, 0.6709], ["O", 0.2821, 0.4197, 0.3367], ["O", 0.9081, 0.9267, 0.493], ["O", 0.821, 0.1688, 0.6913], ["O", 0.7003, 0.0131, 0.5373], ["Ti", 0.7814, 0.9333, 0.8075], ["O", 0.4135, 0.3812, 0.433], ["Ti", 0.3905, 0.8982, 0.6247], ["O", 0.5142, 0.4651, 0.5425], ["O", 0.4519, 0.2578, 0.346], ["O", 0.8201, 0.4446, 0.6387], ["O", 0.6597, 0.6468, 0.461], ["O", 0.8405, 0.8518, 0.7488], ["Ti", 0.7657, 0.0542, 0.6212], ["O", 0.104, 0.3904, 0.6473], ["O", 0.8976, 0.5151, 0.8359], ["Ti", 0.6163, 0.0863, 0.743], ["O", 0.4488, 0.5335, 0.8671], ["Ti", 0.9215, 0.3468, 0.6663], ["O", 0.7694, 0.1344, 0.241], ["O", 0.2423, 0.2964, 0.8247], ["Ti", 0.4577, 0.5286, 0.4765], ["O", 0.6526, 0.9203, 0.3245], ["O", 0.3293, 0.7255, 0.674], ["O", 0.3674, 0.5312, 0.6273], ["Ti", 0.3819, 0.0161, 0.4763], ["O", 0.1926, 0.8654, 0.3406], ["O", 0.2739, 0.4911, 0.5101], ["O", 0.9492, 0.4552, 0.7343], ["O", 0.3753, 0.7011, 0.3267], ["O", 0.6057, 0.7536, 0.6647], ["O", 0.7045, 0.2059, 0.8056], ["O", 0.8446, 0.2396, 0.5879], ["O", 0.9125, 0.7573, 0.6549], ["O", 0.6222, 0.423, 0.8205], ["Ti", 0.5921, 0.2453, 0.3898], ["Ti", 0.6339, 0.0546, 0.2849], ["Ti", 0.2925, 0.09, 0.5943], ["O", 0.7043, 0.7831, 0.8528], ["O", 0.731, 0.0365, 0.8731], ["O", 0.6427, 0.2732, 0.7169], ["Ti", 0.7037, 0.8543, 0.4984], ["Ti", 0.2348, 0.5489, 0.3627], ["O", 0.9354, 0.691, 0.5458], ["O", 0.4911, 0.8667, 0.2363], ["O", 0.1846, 0.6595, 0.4288], ["O", 0.8772, 0.9842, 0.6171], ["Ti", 0.914, 0.5264, 0.5652], ["Ti", 0.6149, 0.5906, 0.8375], ["O", 0.2908, 0.9741, 0.6545], ["O", 0.5104, 0.7098, 0.5267], ["Ti", 0.9374, 0.3091, 0.3724], ["O", 0.4635, 0.0662, 0.2768], ["Ti", 0.2264, 0.5857, 0.6206], ["O", 0.0794, 0.2011, 0.5179], ["O", 0.7206, 0.2169, 0.352], ["O", 0.1622, 0.1387, 0.4167], ["O", 0.5154, 0.2553, 0.6044], ["O", 0.6429, 0.6597, 0.3464], ["O", 0.572, 0.9964, 0.6493], ["O", 0.9545, 0.1867, 0.3288], ["O", 0.9281, 0.7105, 0.3996], ["O", 0.5809, 0.1856, 0.4749], ["O", 0.099, 0.7241, 0.7381], ["O", 0.136, 0.4828, 0.8351], ["Ti", 0.9224, 0.8412, 0.5824], ["O", 0.3936, 0.6941, 0.7921], ["Ti", 0.7439, 0.387, 0.7868], ["O", 0.1092, 0.3749, 0.4177], ["O", 0.4305, 0.9873, 0.7598], ["O", 0.1824, 0.0039, 0.7929], ["Ti", 0.5567, 0.6318, 0.5991], ["Ti", 0.0676, 0.5873, 0.8049], ["O", 0.6549, 0.9483, 0.7603], ["Ti", 0.2947, 0.4817, 0.8181], ["Ti", 0.0949, 0.0574, 0.4872], ["O", 0.6902, 0.4303, 0.407], ["O", 0.044, 0.4758, 0.3377], ["Ti", 0.7359, 0.6139, 0.3993], ["Ti", 0.7337, 0.7074, 0.7052], ["O", 0.1877, 0.7628, 0.8368], ["Ti", 0.7479, 0.2022, 0.5155], ["O", 0.113, 0.9783, 0.5633], ["O", 0.7747, 0.5545, 0.7288], ["O", 0.8705, 0.2553, 0.4596], ["O", 0.0614, 0.6043, 0.6308], ["Ti", 0.4398, 0.6663, 0.7256], ["Ti", 0.2946, 0.2788, 0.3702], ["Ti", 0.1143, 0.7782, 0.406], ["O", 0.7333, 0.7545, 0.5644], ["O", 0.185, 0.9193, 0.4606], ["O", 0.6426, 0.5523, 0.6394], ["Ti", 0.5407, 0.316, 0.5315], ["O", 0.6531, 0.8708, 0.4297], ["O", 0.3972, 0.9955, 0.5588], ["O", 0.3517, 0.1678, 0.5127], ["O", 0.4025, 0.6296, 0.4232], ["O", 0.2949, 0.7274, 0.5661], ["O", 0.126, 0.1924, 0.716], ["O", 0.4278, 0.3405, 0.6974], ["O", 0.778, 0.6209, 0.8912], ["Ti", 0.9487, 0.6211, 0.6887], ["O", 0.5825, 0.6216, 0.7586], ["Ti", 0.5577, 0.7629, 0.3637], ["O", 0.7414, 0.3822, 0.5317], ["O", 0.4244, 0.8763, 0.4712], ["O", 0.4245, 0.0544, 0.3959], ["H", 0.4277, 0.7981, 0.2652], ["H", 0.5381, 0.8218, 0.2186], ["H", 0.1162, 0.0736, 0.3051], ["H", 0.9074, 0.1659, 0.2907], ["H", 0.724, 0.1155, 0.8557], ["H", 0.8371, 0.719, 0.9006], ["H", 0.6448, 0.9782, 0.8938], ["H", 0.8364, 0.5808, 0.8763]]}, "definitions": "The barrier for holes is the channel's valence edge less the insulator's, and that for electrons is the insulator's conduction edge less the channel's. By our own rule, the glass's valence edge passes over one filled level for every 20 anions, which in oxides usually puts it 0.2 to 0.7 eV under the highest, and with nitrogen can put it further. Its conduction edge passes over up to as many empty levels that are spread over fewer than ten atoms.", "run_times": ["r²SCAN and HSE06 on the channel in our DFT code, 2 runs (3 to 12 atoms): 8 to 30 s each on 16 vCPUs (AMD EPYC, Intel Xeon).", "melt, quench and vibrations of the glass with PET-MAD, 6 runs (105 atoms): 1,273 to 3,228 s each on 4 vCPUs (AMD EPYC, Intel Xeon).", "r²SCAN relaxation of the glass in our DFT code, 6 runs (105 atoms): 143 to 1,404 s each on 16 vCPUs (AMD EPYC, Intel Xeon).", "levels of the glass in our DFT code, once with HSE06 and twice with dielectric-dependent PBE0, 6 runs (105 atoms): 282 to 732 s each on 16 vCPUs (AMD EPYC).", "melt and quench of the film with PET-MAD, 16 runs (126 atoms): 887 to 2,590 s each on 4 vCPUs (AMD EPYC, Intel Xeon).", "relaxation of the sheet on the film with PET-MAD and D3, 16 runs (162 atoms): 304 to 731 s each on 4 vCPUs (AMD EPYC, Intel Xeon).", "r²SCAN+rVV10 relaxation of the stack in our DFT code, 16 runs (162 atoms): 61 to 125 s each on 16 vCPUs (AMD EPYC, Intel Xeon)."]}